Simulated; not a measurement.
{"formula": "CdGa4Sb4Se", "space_group": "R3m", "property": "surface energy and band edges", "of": {"face": "(1 0 -1 1)", "terminations": ["Ga, with Sb at 0.19 Å, Ga at 0.74 Å and Se at 0.91 Å beneath it as cut", "Sb, with Ga at 0.19 Å, Sb at 0.74 Å and Cd at 0.94 Å beneath it as cut"]}, "method": {"name": "r²SCAN+rVV10 on a slab", "program": "dft"}, "notes": ["The cut breaks 7.9 Ga–Sb (2.63 to 2.64 Å) and 1.3 Cd–Se (2.69 Å) bonds per nm², for the two new faces together.", "The slab's two sides differ, so its energy and stress are their means, and any pair of numbers is in the order of the terminations.", "The slab is bare and stoichiometric. A learned potential (PET-OMat) chose its cut.", "The values leave out spin–orbit coupling.", "The remaining notes are on the crystal's structure and ground state.", "The ground state's two gaps alone don't show whether spin–orbit coupling has inverted the bands.", "With spin–orbit coupling a gap in r²SCAN+rVV10 is usually too narrow, unless the bands are inverted, so it needn't be nearer the real one than the gap without."], "caution": "Some of these results are doubtful; see the notes after them.", "values": {"mean_surface_energy_J_per_m2": null, "ionisation_energy_eV": null, "electron_affinity_eV": null}, "structure": {"cell": {"a": 4.312, "c": 53.007}, "sites": [["Cd", "3a", 0, 0, 0], ["Ga", "3a", 0, 0, 0.1981], ["Ga", "3a", 0, 0, 0.3986], ["Ga", "3a", 0, 0, 0.5979], ["Ga", "3a", 0, 0, 0.7982], ["Sb", "3a", 0, 0, 0.1481], ["Sb", "3a", 0, 0, 0.5479], ["Sb", "3a", 0, 0, 0.7481], ["Sb", "3a", 0, 0, 0.9478], ["Se", "3a", 0, 0, 0.3526]], "relaxed_in": "r²SCAN+rVV10", "starting_structure": "a calculated one, made by putting other elements into a structure from the Materials Project or the Crystallography Open Database and relaxing it with the learned potential PET-OMat", "slab": {"atoms": 100, "thickness_A": 18.6, "surface_cell": {"a": 8.62, "b": 17.84, "gamma": 96.9}}}, "ground_state": {"method": "r²SCAN+rVV10", "program": "dft", "energy_above_hull_meV_per_atom": 7, "magnetic_order": "none"}, "notes_on_the_results": {"notes": ["As cut, the slab has an electric field inside, from a polar cut or from charge that passes between its sides, and it wasn't relaxed. Another termination of this face needn't have one. Such a field tilts a slab's levels, and makes its energy depend on its thickness. So its figures are unreliable, and none is given as a value.", "The remaining notes are on the crystal's structure and ground state.", "In r²SCAN+rVV10, a gap as narrow as this crystal's is often half the real one, or less."], "on_the_method": {"known_error": "None applies, since it gives no value."}}, "run_times": {"this_property": ["The learned potential PET-OMat, first guess at the structure, which DFT may not use (10 atoms): 9 s on 4 vCPUs (AMD EPYC).", "The learned potential PET-OMat, screening and relaxations of candidate slabs, 5 runs (at most 128 atoms): from 18 s (1 face) to 7.5 min (14 faces) on 16 vCPUs, summing to 12 min.", "r²SCAN+rVV10 relaxation in a fixed cell, 4 runs (6 k-points, cell with vacuum): from 47 s (50 atoms, 4 steps) to 2.5 min (80 atoms, 4 steps) on 16 vCPUs (AMD EPYC), summing to 6.5 min.", "r²SCAN+rVV10 single point, 9 runs: from 13 s (10 atoms, 98 k-points) to 3.0 min (10 atoms, 676 k-points) on 4 vCPUs, summing to 11 min.", "r²SCAN+rVV10 single point, 25 runs: from 19 s (20 atoms, 49 k-points, cell with vacuum) to 14 min (100 atoms, 28 k-points, cell with vacuum) on 16 vCPUs, summing to 1.7 h.", "r²SCAN+rVV10 single point (160 atoms, 14 k-points, cell with vacuum): 11 min on 32 vCPUs (AMD EPYC).", "r²SCAN+rVV10 single point with band energies, 2 runs (80 atoms, cell with vacuum): 4.6 min (7 k-points, bands at 15 k-points) and 6.6 min (8 k-points, bands at 17 k-points) on 16 vCPUs (AMD EPYC).", "r²SCAN+rVV10 single point with band energies, 2 runs (10 atoms, bands at 1 k-point): 10 s (64 k-points) and 17 s (100 k-points) on 4 vCPUs.", "HSE06 single point with band energies (10 atoms, 64 k-points, bands at 3 k-points): 59 s on 16 vCPUs (AMD EPYC).", "HSE06 single point (50 atoms, 3 k-points, cell with vacuum): 37 min on 16 vCPUs (AMD EPYC).", "HSE06 single point (50 atoms, 4 k-points, cell with vacuum): 50 min on 32 vCPUs (AMD EPYC).", "Together these used 79 vCPU-hours.", "These runs were for 10 cuts of its faces together."]}}